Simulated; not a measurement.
{"formula": "MnPd4Cu2Te", "space_group": "R-3m", "property": "Bader charges", "method": {"name": "r²SCAN, with Bader's analysis of the density", "program": "our DFT code", "known_error": "In our tests on over 100 crystals, our DFT code's and VASP's mean charges of an element differed by 0.01 e in the median, and by about 0.3 e at most, in perchlorates, where our DFT code's match a calculation with all the electrons."}, "notes": ["Sites are numbered by element in the order of the structure's list, and are given only where an element's atoms differ by 0.05 e or more.", "A Bader charge is not an oxidation state: in a salt it's usually smaller, and in an alloy it also counts how the atoms share the space.", "Our own script averages the atoms' charges, and gives any maximum of the density on a bond between two like atoms of a non-metal or metalloid to those atoms.", "Electrons between the atoms, as in an electride, count as an atom's unless the density has a maximum there.", "The values leave out spin–orbit coupling.", "The remaining notes are on the crystal's structure and ground state.", "r²SCAN can give a metal moments that are too large, or that the real one lacks, and can choose the wrong order."], "caution": "The crystal's structure or ground state is in some doubt; see the notes after the results.", "values": {"mean_charges_e": {"Mn": 0.94, "Pd": -0.37, "Cu": 0.19, "Te": 0.19}, "charges_of_unlike_sites_e": {"Pd1": -0.31, "Pd2": -0.44}, "mean_basin_volumes_Å3": {"Mn": 11.0, "Pd": 16.8, "Cu": 12.1, "Te": 19.6}}, "structure": {"cell": {"a": 4.37, "c": 22.151}, "sites": [["Mn", "3a", 0, 0, 0], ["Pd", "6c", 0, 0, 0.1194], ["Pd", "6c", 0, 0, 0.376], ["Cu", "6c", 0, 0, 0.26], ["Te", "3b", 0, 0, 0.5]], "relaxed_in": "r²SCAN", "starting_structure": "a calculated one from the Alexandria database"}, "ground_state": {"method": "r²SCAN", "program": "our DFT code", "energy_above_hull_meV_per_atom": 83, "magnetic_order": "antiferromagnetic", "kind_of_order_is_decided_in_this_method": false}, "notes_on_the_results": {"notes": ["The remaining notes are on the crystal's structure and ground state.", "The magnetic order is undecided, since the lowest states are too close to rank with confidence."]}, "run_times": {"this_property": ["Our DFT code, r²SCAN single point with Bader charges (16 atoms, 432 k-points, spin-polarised): 24 s on 16 vCPUs (AMD EPYC)."]}}